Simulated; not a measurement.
{"formula": "Ti3GaB4", "space_group": "Pmmm", "property": "optical response and colour of a metal", "method": {"name": "r²SCAN", "program": "dft", "known_error": "In our tests on 21 metals, its reflectance near 633 nm missed the measured one by 4 percentage points in the median, but by 19 to 28 in copper, TiN and AuAl₂, and in an earlier test by 38 in VN."}, "notes": ["The spectrum is that of independent particles, without local fields or spin–orbit coupling. The free electrons' damping isn't calculated, but taken as 0.1 eV. The transitions between bands are smeared by 0.1 eV, and their lifetimes, which would smooth peaks and dips, are left out.", "A reflectance is a flat surface's at normal incidence, and the colour is that of its mirror reflection in daylight. They and ε are means over polarisations. The film is free-standing and has that mean ε, and the sunlight is AM1.5G. The sphere is far smaller than the wavelength, and a value for a range is a mean over photon energy.", "The lowest plasmon is taken as the first energy at which ε₁ rises through zero with an ε₂ under 2, or under 5 if that zero is sharp. The strongest peak of energy loss can lie far higher. Over 8 eV ε₁ often grazes zero, so the plasmon can be many eV wide, and another zero could have counted. Its energy hasn't been tested against measurement."], "structure": {"cell": {"a": 3.029, "b": 3.3, "c": 8.134}, "sites": [["Ti", "1a", 0, 0, 0], ["Ti", "2s", 0.5, 0, 0.3084], ["Ga", "1g", 0, 0.5, 0.5], ["B", "2r", 0, 0.5, 0.2154], ["B", "2t", 0.5, 0.5, 0.1094]], "relaxed_in": "r²SCAN", "starting_structure": "a calculated one from the Open Quantum Materials Database"}, "values": {"unscreened_plasma_energy_of_free_electrons_eV": 3.13, "least_unscreened_plasma_energy_over_polarisations_eV": 2.64, "polarisation_of_plasmon_and_onset": "along b", "lowest_plasmon_eV": 20.8, "interband_onset_eV": null, "reflectance_percent": {"450 nm": 44, "550 nm": 51, "633 nm": 53, "650 nm": 54}, "permittivity_at_633_nm": {"ε1": 2.2, "ε2": 22}, "interband_ε2": {"0.5 eV": 51, "0.75 eV": 47, "1 eV": 35, "1.25 eV": 25, "1.5 eV": 23, "2 eV": 21, "3 eV": 16, "5 eV": 11}, "colour_CIELAB": {"L*": 76, "a*": 1, "b*": 6, "C*": 7}, "sunlight_absorbed_by_an_opaque_piece_percent": 46, "daylight_through_a_10_nm_film_percent": 25, "width_of_hyperbolic_range_eV": 0.0, "absorption_of_a_small_sphere_in_water_um2_per_um3": {"400 to 700 nm": 13, "700 to 1350 nm": 5.2}, "mean_interband_ε2_from_800_to_2500_nm": 35}, "ground_state": {"method": "r²SCAN", "program": "dft", "energy_above_hull_meV_per_atom": 67, "magnetic_order": "none"}, "notes_on_the_results": {"notes": ["The free electrons' plasma energy is 3.13 eV (3.2 along a, 3.5 along b and 2.6 along c). The plasmon is given for light polarised along b, where the crystal conducts best. That polarisation's ε₁ first rises through zero at 1.25 eV, but with an ε₂ of 21 that is too damped to count as a plasmon. The lowest zero that is sharp, or has little loss, is the plasmon at 20.80 eV.", "For light polarised along b, the ε₂ of the transitions between bands is already over 1 at 0.3 eV, the lowest energy that is looked at, so no onset is given. A clear window, in which it stays under 1 just above the plasmon, is looked for only where the plasmon lies under 5 eV.", "At 633 nm, by axis, ε is −1.0 + 23i along a, 7.5 + 17i along b and 0.10 + 24i along c. Depending on the polarisation, it reflects 57% along a, 47% along b and 57% along c, a contrast of 10 points.", "The absorption of a small sphere of it in water has no strong, clear peak between 0.5 and 5 eV, but rises to 43 μm² per μm³ by 5 eV. The sphere's plasmon needs ε₁ near −3.5 and a small ε₂.", "From 3.54 eV to 5.16 eV, ε₁ is negative for one polarisation and positive for another, and that is the widest of several such stretches. But to count as hyperbolic it has to be larger in size than ε₂ in both, and no such range is 0.05 eV wide. Within that stretch it comes nearest at 5.08 eV, where ε is 1.4 + 11i along a, −0.21 + 13i along b and −1.0 + 8.9i along c."]}, "run_times": {"this_property": ["r²SCAN single point with independent-particle optics (8 atoms, 720 k-points, 360-point k-mesh for the optics, 75 bands, k·p interpolation between the k-points): 64 s on 4 vCPUs (AMD EPYC)."]}}